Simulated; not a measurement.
{"material": "amorphous SiZnO₃ on GaN", "family": "amorphous insulators on GaN and silicon carbide", "design": {"channel": "GaN", "host": "Zn", "guest": "Si", "share": 0.5, "nitrogen": 0}, "what": "one periodic stack of amorphous SiZnO₃ and GaN(0001), with two interfaces", "formula": "Ga120Zn26H18N120O87Si26", "method": "Quenched from the melt with the learned potential PET-MAD, and partly relaxed in r²SCAN with the channel's inner planes held. The barriers use this stack's line-up, HSE06 edges for the channel, and dielectric-dependent PBE0 edges for the vibrating glass. The channel is two mirrored halves, whose backs are capped with hydrogen and face each other across a gap.", "check_against_measurements": {"summary": "Barriers for holes were compared with 18 photoemission values from three groups, mostly of simple oxides on GaN. A change of insulator within one group's values was 0.63 eV off, against 1.03 eV for predicting no change, but among the metal oxides alone it was hardly better than predicting no change. Barriers for electrons failed the same check (1.6 eV off, no better than no change), and oxynitrides, the interface's own dipole and the other properties are unchecked.", "properties": {"barrier for holes": {"bar": "missed, with an error in a change of 0.63 eV, where 0.5 was allowed and predicting no change gives 1.03", "least_change_taken_as_resolved": "0.65 eV"}}, "failed": {"barrier for electrons": "an error in a change of 1.63 eV, against a bar of 0.50 and 1.60 for predicting no change"}}, "known_limit": "Against 12 measured cases on GaN and SiC, ten of this method's conduction edges were within about 0.8 eV, as often high as low. MgO's was about 3 eV too low, and that of an oxide of Al and Ti 1.5 eV too high. So a change in the barrier for electrons between insulators was no better than predicting none.", "caveats": ["By our own rule, a cell is partly crystallised if its cations' strongest Bragg peak is over half a perfect crystal's. Glassy ones have 0.15 to 0.4 of it, and some lie between.", "The hybrid's gaps of these glasses can miss those of real films by about 2 eV either way. Silica's is 9.9 eV against a measured 8.9 (Afanas'ev and Stesmans, 2000), and MgO's barriers on GaN are 2.3 eV for holes and 0.1 for electrons, against a measured 1.2 and 2.8 (Supardan and colleagues, 2019)."], "against_photoemission": "This very pair wasn't compared. In the check's SiO₂ on GaN, the barrier for holes is within 0.1 eV of the median of 2 series of measurements (whose values span 1.2 eV). In the check's ZnO on GaN, the barrier for holes is 0.71 eV below one group's measured value. This design may miss by another amount.", "quench_ps": 13.8, "partly_crystallised": false, "strongest_bragg_peak_of_the_cations": 0.166, "barriers_ev": {"electrons": 2.217, "holes": 1.034}, "r2scan_gap_at_one_k_point_ev": 1.72, "largest_force_left_ev_angstrom": 0.045, "structure_from_learned_potential": {"lattice_angstrom": [[9.567, 5.524, 0.0], [-9.567, 5.524, 0.0], [0.0, 0.0, 49.332]], "sites_fractional": [["Ga", 0.9954, 0.4992, 0.5661], ["Ga", 0.1656, 0.8348, 0.5664], ["Ga", 0.9996, 0.9962, 0.5672], ["Ga", 0.1655, 0.3338, 0.5672], ["Ga", 0.3273, 0.6637, 0.5672], ["Ga", 0.3304, 0.1671, 0.5714], ["Ga", 0.501, 0.5042, 0.5711], ["Ga", 0.6652, 0.8336, 0.5693], ["Ga", 0.4963, 0.9987, 0.5709], ["Ga", 0.6671, 0.3314, 0.5681], ["Ga", 0.8323, 0.6676, 0.5683], ["Ga", 0.8312, 0.1669, 0.566], ["N", 0.1621, 0.6652, 0.5547], ["N", 0.3334, 0.0038, 0.5562], ["N", 0.1653, 0.1668, 0.5563], ["N", 0.334, 0.5003, 0.5557], ["N", 0.4954, 0.8318, 0.5567], ["N", 0.4991, 0.3342, 0.5579], ["N", 0.6663, 0.668, 0.556], ["N", 0.8333, 0.0001, 0.5557], ["N", 0.661, 0.162, 0.5553], ["N", 0.8306, 0.4999, 0.5552], ["N", 0.9983, 0.8318, 0.5538], ["N", 0.9991, 0.3345, 0.5544], ["Ga", 0.1662, 0.6666, 0.5152], ["Ga", 0.3343, 0.0016, 0.5166], ["Ga", 0.1671, 0.1664, 0.5163], ["Ga", 0.3345, 0.5003, 0.5161], ["Ga", 0.4999, 0.8339, 0.5166], ["Ga", 0.4994, 0.3336, 0.5172], ["Ga", 0.6664, 0.6667, 0.5165], ["Ga", 0.8332, 0.9993, 0.5159], ["Ga", 0.6649, 0.1655, 0.5159], ["Ga", 0.8327, 0.5003, 0.5156], ["Ga", 0.9995, 0.8328, 0.5152], ["Ga", 0.0002, 0.3335, 0.5152], ["N", 0.0, 0.5, 0.5031], ["N", 0.1667, 0.8333, 0.5031], ["N", 0.0, 0.0, 0.5031], ["N", 0.1667, 0.3333, 0.5031], ["N", 0.3333, 0.6667, 0.5031], ["N", 0.3333, 0.1667, 0.5031], ["N", 0.5, 0.5, 0.5031], ["N", 0.6667, 0.8333, 0.5031], ["N", 0.5, 0.0, 0.5031], ["N", 0.6667, 0.3333, 0.5031], ["N", 0.8333, 0.6667, 0.5031], ["N", 0.8333, 0.1667, 0.5031], ["Ga", 0.0, 0.5, 0.4635], ["Ga", 0.1667, 0.8333, 0.4635], ["Ga", 0.0, 0.0, 0.4635], ["Ga", 0.1667, 0.3333, 0.4635], ["Ga", 0.3333, 0.6667, 0.4635], ["Ga", 0.3333, 0.1667, 0.4635], ["Ga", 0.5, 0.5, 0.4635], ["Ga", 0.6667, 0.8333, 0.4635], ["Ga", 0.5, 0.0, 0.4635], ["Ga", 0.6667, 0.3333, 0.4635], ["Ga", 0.8333, 0.6667, 0.4635], ["Ga", 0.8333, 0.1667, 0.4635], ["N", 0.1667, 0.6667, 0.4505], ["N", 0.3333, 1.0, 0.4505], ["N", 0.1667, 0.1667, 0.4505], ["N", 0.3333, 0.5, 0.4505], ["N", 0.5, 0.8333, 0.4505], ["N", 0.5, 0.3333, 0.4505], ["N", 0.6667, 0.6667, 0.4505], ["N", 0.8333, 1.0, 0.4505], ["N", 0.6667, 0.1667, 0.4505], ["N", 0.8333, 0.5, 0.4505], ["N", 0.0, 0.8333, 0.4505], ["N", 1.0, 0.3333, 0.4505], ["Ga", 0.1667, 0.6667, 0.4108], ["Ga", 0.3333, 1.0, 0.4108], ["Ga", 0.1667, 0.1667, 0.4108], ["Ga", 0.3333, 0.5, 0.4108], ["Ga", 0.5, 0.8333, 0.4108], ["Ga", 0.5, 0.3333, 0.4108], ["Ga", 0.6667, 0.6667, 0.4108], ["Ga", 0.8333, 1.0, 0.4108], ["Ga", 0.6667, 0.1667, 0.4108], ["Ga", 0.8333, 0.5, 0.4108], ["Ga", 0.0, 0.8333, 0.4108], ["Ga", 1.0, 0.3333, 0.4108], ["N", 0.0, 0.5, 0.3978], ["N", 0.1667, 0.8333, 0.3978], ["N", 0.0, 0.0, 0.3978], ["N", 0.1667, 0.3333, 0.3978], ["N", 0.3333, 0.6667, 0.3978], ["N", 0.3333, 0.1667, 0.3978], ["N", 0.5, 0.5, 0.3978], ["N", 0.6667, 0.8333, 0.3978], ["N", 0.5, 0.0, 0.3978], ["N", 0.6667, 0.3333, 0.3978], ["N", 0.8333, 0.6667, 0.3978], ["N", 0.8333, 0.1667, 0.3978], ["Ga", 0.0, 0.5, 0.3582], ["Ga", 0.1667, 0.8333, 0.3582], ["Ga", 0.0, 0.0, 0.3582], ["Ga", 0.1667, 0.3333, 0.3582], ["Ga", 0.3333, 0.6667, 0.3582], ["Ga", 0.3333, 0.1667, 0.3582], ["Ga", 0.5, 0.5, 0.3582], ["Ga", 0.6667, 0.8333, 0.3582], ["Ga", 0.5, 0.0, 0.3582], ["Ga", 0.6667, 0.3333, 0.3582], ["Ga", 0.8333, 0.6667, 0.3582], ["Ga", 0.8333, 0.1667, 0.3582], ["N", 0.1667, 0.6667, 0.3452], ["N", 0.3333, 1.0, 0.3452], ["N", 0.1667, 0.1667, 0.3452], ["N", 0.3333, 0.5, 0.3452], ["N", 0.5, 0.8333, 0.3452], ["N", 0.5, 0.3333, 0.3452], ["N", 0.6667, 0.6667, 0.3452], ["N", 0.8333, 1.0, 0.3452], ["N", 0.6667, 0.1667, 0.3452], ["N", 0.8333, 0.5, 0.3452], ["N", 0.0, 0.8333, 0.3452], ["N", 1.0, 0.3333, 0.3452], ["H", 0.3333, 1.0, 0.3245], ["H", 0.1667, 0.1667, 0.3245], ["H", 0.3333, 0.5, 0.3245], ["H", 0.5, 0.8333, 0.3245], ["H", 0.6667, 0.6667, 0.3245], ["H", 0.6667, 0.1667, 0.3245], ["H", 0.8333, 0.5, 0.3245], ["H", 0.0, 0.8333, 0.3245], ["H", 1.0, 0.3333, 0.3245], ["Ga", 0.005, 0.4992, 0.0005], ["Ga", 0.1695, 0.8336, 0.0025], ["Ga", 0.0039, 0.9979, 0.9996], ["Ga", 0.169, 0.3315, 0.0006], ["Ga", 0.3375, 0.6704, 0.9967], ["Ga", 0.337, 0.1639, 0.9994], ["Ga", 0.4945, 0.4907, 0.9984], ["Ga", 0.6737, 0.8374, 0.0017], ["Ga", 0.5012, 0.9989, 0.003], ["Ga", 0.6652, 0.3292, 0.9996], ["Ga", 0.8379, 0.6682, 0.0013], ["Ga", 0.8348, 0.1649, 0.001], ["N", 0.1721, 0.6661, 0.0125], ["N", 0.3347, 0.999, 0.0149], ["N", 0.1708, 0.1658, 0.0123], ["N", 0.3343, 0.504, 0.0116], ["N", 0.5009, 0.8299, 0.0127], ["N", 0.5003, 0.3306, 0.0132], ["N", 0.6646, 0.6616, 0.0112], ["N", 0.8423, 0.0031, 0.0145], ["N", 0.6676, 0.1656, 0.0139], ["N", 0.8357, 0.4986, 0.0124], ["N", 0.0026, 0.8322, 0.0143], ["N", 0.004, 0.3334, 0.0132], ["Ga", 0.168, 0.6663, 0.0524], ["Ga", 0.3335, 0.0007, 0.0535], ["Ga", 0.1673, 0.1662, 0.0522], ["Ga", 0.3337, 0.5013, 0.0518], ["Ga", 0.4992, 0.8319, 0.0526], ["Ga", 0.4999, 0.3327, 0.0524], ["Ga", 0.6658, 0.6652, 0.0521], ["Ga", 0.8354, 0.0011, 0.0532], ["Ga", 0.6672, 0.1672, 0.053], ["Ga", 0.8336, 0.4994, 0.0524], ["Ga", 0.0004, 0.8337, 0.0533], ["Ga", 0.0007, 0.3333, 0.0527], ["N", 0.0, 0.5, 0.0656], ["N", 0.1667, 0.8333, 0.0656], ["N", 0.0, 0.0, 0.0656], ["N", 0.1667, 0.3333, 0.0656], ["N", 0.3333, 0.6667, 0.0656], ["N", 0.3333, 0.1667, 0.0656], ["N", 0.5, 0.5, 0.0656], ["N", 0.6667, 0.8333, 0.0656], ["N", 0.5, 0.0, 0.0656], ["N", 0.6667, 0.3333, 0.0656], ["N", 0.8333, 0.6667, 0.0656], ["N", 0.8333, 0.1667, 0.0656], ["Ga", 0.0, 0.5, 0.1053], ["Ga", 0.1667, 0.8333, 0.1053], ["Ga", 0.0, 0.0, 0.1053], ["Ga", 0.1667, 0.3333, 0.1053], ["Ga", 0.3333, 0.6667, 0.1053], ["Ga", 0.3333, 0.1667, 0.1053], ["Ga", 0.5, 0.5, 0.1053], ["Ga", 0.6667, 0.8333, 0.1053], ["Ga", 0.5, 0.0, 0.1053], ["Ga", 0.6667, 0.3333, 0.1053], ["Ga", 0.8333, 0.6667, 0.1053], ["Ga", 0.8333, 0.1667, 0.1053], ["N", 0.1667, 0.6667, 0.1183], ["N", 0.3333, 1.0, 0.1183], ["N", 0.1667, 0.1667, 0.1183], ["N", 0.3333, 0.5, 0.1183], ["N", 0.5, 0.8333, 0.1183], ["N", 0.5, 0.3333, 0.1183], ["N", 0.6667, 0.6667, 0.1183], ["N", 0.8333, 1.0, 0.1183], ["N", 0.6667, 0.1667, 0.1183], ["N", 0.8333, 0.5, 0.1183], ["N", 0.0, 0.8333, 0.1183], ["N", 1.0, 0.3333, 0.1183], ["Ga", 0.1667, 0.6667, 0.1579], ["Ga", 0.3333, 1.0, 0.1579], ["Ga", 0.1667, 0.1667, 0.1579], ["Ga", 0.3333, 0.5, 0.1579], ["Ga", 0.5, 0.8333, 0.1579], ["Ga", 0.5, 0.3333, 0.1579], ["Ga", 0.6667, 0.6667, 0.1579], ["Ga", 0.8333, 1.0, 0.1579], ["Ga", 0.6667, 0.1667, 0.1579], ["Ga", 0.8333, 0.5, 0.1579], ["Ga", 0.0, 0.8333, 0.1579], ["Ga", 1.0, 0.3333, 0.1579], ["N", 0.0, 0.5, 0.1709], ["N", 0.1667, 0.8333, 0.1709], ["N", 0.0, 0.0, 0.1709], ["N", 0.1667, 0.3333, 0.1709], ["N", 0.3333, 0.6667, 0.1709], ["N", 0.3333, 0.1667, 0.1709], ["N", 0.5, 0.5, 0.1709], ["N", 0.6667, 0.8333, 0.1709], ["N", 0.5, 0.0, 0.1709], ["N", 0.6667, 0.3333, 0.1709], ["N", 0.8333, 0.6667, 0.1709], ["N", 0.8333, 0.1667, 0.1709], ["Ga", 0.0, 0.5, 0.2106], ["Ga", 0.1667, 0.8333, 0.2106], ["Ga", 0.0, 0.0, 0.2106], ["Ga", 0.1667, 0.3333, 0.2106], ["Ga", 0.3333, 0.6667, 0.2106], ["Ga", 0.3333, 0.1667, 0.2106], ["Ga", 0.5, 0.5, 0.2106], ["Ga", 0.6667, 0.8333, 0.2106], ["Ga", 0.5, 0.0, 0.2106], ["Ga", 0.6667, 0.3333, 0.2106], ["Ga", 0.8333, 0.6667, 0.2106], ["Ga", 0.8333, 0.1667, 0.2106], ["N", 0.1667, 0.6667, 0.2236], ["N", 0.3333, 1.0, 0.2236], ["N", 0.1667, 0.1667, 0.2236], ["N", 0.3333, 0.5, 0.2236], ["N", 0.5, 0.8333, 0.2236], ["N", 0.5, 0.3333, 0.2236], ["N", 0.6667, 0.6667, 0.2236], ["N", 0.8333, 1.0, 0.2236], ["N", 0.6667, 0.1667, 0.2236], ["N", 0.8333, 0.5, 0.2236], ["N", 0.0, 0.8333, 0.2236], ["N", 1.0, 0.3333, 0.2236], ["H", 0.3333, 1.0, 0.2442], ["H", 0.1667, 0.1667, 0.2442], ["H", 0.3333, 0.5, 0.2442], ["H", 0.5, 0.8333, 0.2442], ["H", 0.6667, 0.6667, 0.2442], ["H", 0.6667, 0.1667, 0.2442], ["H", 0.8333, 0.5, 0.2442], ["H", 0.0, 0.8333, 0.2442], ["H", 1.0, 0.3333, 0.2442], ["O", 0.8747, 0.6679, 0.8806], ["Si", 0.7571, 0.9405, 0.7176], ["O", 0.0891, 0.9203, 0.8014], ["Si", 0.6601, 0.1222, 0.7452], ["O", 0.3079, 0.3145, 0.6538], ["Si", 0.3024, 0.3718, 0.9436], ["O", 0.952, 0.1336, 0.6467], ["Zn", 0.2881, 0.3155, 0.6943], ["O", 0.1518, 0.1175, 0.8387], ["O", 0.0739, 0.302, 0.8542], ["O", 0.4321, 0.7418, 0.6533], ["Si", 0.383, 0.8879, 0.7479], ["Zn", 0.3227, 0.2357, 0.7502], ["O", 0.7119, 0.3334, 0.6044], ["Si", 0.1526, 0.497, 0.6175], ["Zn", 0.1624, 0.9261, 0.8371], ["Si", 0.3784, 0.2902, 0.894], ["O", 0.3749, 0.1472, 0.8851], ["O", 0.0192, 0.51, 0.9622], ["Zn", 0.326, 0.5593, 0.7437], ["O", 0.5039, 0.0407, 0.7594], ["O", 0.8315, 0.0044, 0.8187], ["Zn", 0.8401, 0.003, 0.6196], ["O", 0.8651, 0.6812, 0.605], ["Si", 0.2208, 0.3799, 0.7891], ["Zn", 0.9098, 0.2457, 0.7863], ["O", 0.8163, 0.0728, 0.6941], ["Zn", 0.0166, 0.0517, 0.8084], ["Si", 0.1177, 0.8942, 0.7701], ["O", 0.4157, 0.7334, 0.8493], ["O", 0.7158, 0.9055, 0.9678], ["O", 0.2963, 0.8427, 0.8208], ["Si", 0.7318, 0.7381, 0.6806], ["O", 0.2435, 0.8537, 0.7666], ["O", 0.988, 0.9584, 0.6046], ["Zn", 0.6129, 0.3167, 0.9256], ["O", 0.3397, 0.124, 0.9631], ["O", 0.8406, 0.1842, 0.6036], ["O", 0.3163, 0.3379, 0.8698], ["O", 0.3122, 0.4965, 0.9242], ["Si", 0.9354, 0.4496, 0.8983], ["O", 0.4366, 0.9654, 0.8682], ["Zn", 0.3175, 0.5833, 0.6747], ["O", 0.7022, 0.9796, 0.9202], ["O", 0.2077, 0.517, 0.7818], ["O", 0.3597, 0.2145, 0.7135], ["O", 0.1475, 0.8317, 0.6034], ["Zn", 0.9224, 0.7522, 0.7222], ["Si", 0.5209, 0.7446, 0.8736], ["Si", 0.0034, 0.8222, 0.6152], ["O", 0.108, 0.8857, 0.6978], ["O", 0.8492, 0.8929, 0.6671], ["Zn", 0.4545, 0.1175, 0.7026], ["O", 0.8076, 0.4501, 0.9141], ["Si", 0.3442, 0.2018, 0.6397], ["O", 0.9904, 0.4637, 0.6079], ["Zn", 0.1559, 0.6786, 0.9416], ["O", 0.3379, 0.6905, 0.9561], ["Si", 0.3414, 0.9875, 0.9529], ["O", 0.5942, 0.1441, 0.9079], ["O", 0.5791, 0.977, 0.8258], ["O", 0.5136, 0.2807, 0.6438], ["Zn", 0.5922, 0.4749, 0.6356], ["O", 0.5124, 0.5351, 0.6074], ["O", 0.8322, 0.198, 0.965], ["O", 0.2655, 0.0571, 0.6569], ["O", 0.8009, 0.1551, 0.857], ["Zn", 0.7295, 0.1885, 0.683], ["O", 0.8931, 0.9347, 0.7261], ["O", 0.0759, 0.2294, 0.7857], ["O", 0.8736, 0.6871, 0.9635], ["O", 0.9451, 0.3158, 0.9101], ["Si", 0.7231, 1.0, 0.84], ["O", 0.176, 0.0455, 0.7546], ["O", 0.0192, 0.9667, 0.9636], ["O", 0.2807, 0.3808, 0.8192], ["Si", 0.836, 0.3159, 0.6182], ["O", 0.6307, 0.6388, 0.6566], ["Zn", 0.8447, 0.5056, 0.9516], ["O", 0.2844, 0.2557, 0.9216], ["Zn", 0.5633, 0.1382, 0.6344], ["O", 0.5704, 0.6998, 0.9372], ["Si", 0.7061, 0.8567, 0.937], ["O", 0.0845, 0.1423, 0.69], ["Si", 0.2039, 0.2794, 0.8454], ["Si", 0.0292, 0.7425, 0.8916], ["Si", 0.9365, 0.313, 0.8467], ["Si", 0.9497, 0.832, 0.9445], ["O", 0.1626, 0.3665, 0.6042], ["Si", 0.4265, 0.8805, 0.8403], ["Zn", 0.2659, 0.7066, 0.792], ["O", 0.9183, 0.4221, 0.8662], ["O", 0.271, 0.6446, 0.6046], ["Zn", 0.3261, 0.8262, 0.6261], ["O", 0.2079, 0.8441, 0.9652], ["O", 0.3052, 0.1758, 0.608], ["O", 0.5358, 0.0637, 0.6704], ["O", 0.4747, 0.9909, 0.608], ["O", 0.1436, 0.8471, 0.8713], ["O", 0.4865, 0.9983, 0.9651], ["O", 0.6498, 0.7951, 0.7014], ["Si", 0.9338, 0.0581, 0.6756], ["O", 0.6721, 0.8585, 0.606], ["O", 0.5534, 0.6229, 0.8754], ["Zn", 0.4262, 0.8681, 0.6803], ["O", 0.3002, 0.4874, 0.7068], ["Zn", 0.687, 0.5827, 0.8869], ["O", 0.6682, 0.8939, 0.8664], ["O", 0.376, 0.9097, 0.7157], ["O", 0.1596, 0.3195, 0.9622], ["O", 0.7831, 0.2361, 0.7623], ["O", 0.333, 0.3953, 0.765], ["Zn", 0.1332, 0.2823, 0.642], ["Zn", 0.6625, 0.0881, 0.9466], ["O", 0.1569, 0.4753, 0.6494], ["O", 0.8033, 0.2901, 0.6495], ["Zn", 0.7723, 0.1334, 0.8957], ["O", 0.6473, 0.1942, 0.7172], ["O", 0.4347, 0.7486, 0.9017], ["O", 0.0687, 0.6131, 0.9035], ["O", 0.8301, 0.834, 0.9258], ["O", 0.9228, 0.3486, 0.8168], ["Zn", 0.1031, 0.032, 0.7186], ["O", 0.3925, 0.7502, 0.7561], ["O", 0.7949, 0.6563, 0.6958], ["O", 0.6791, 0.985, 0.7389], ["O", 0.0221, 0.8264, 0.6473], ["Zn", 0.5473, 0.7049, 0.6289], ["Si", 0.1579, 0.8941, 0.6672], ["Zn", 0.9997, 0.3256, 0.9471], ["O", 0.5395, 0.4005, 0.902], ["Si", 0.4348, 0.0479, 0.8946], ["O", 0.0466, 0.8102, 0.9227], ["O", 0.3418, 0.9572, 0.9208], ["O", 0.4332, 0.4271, 0.9638], ["Si", 0.4135, 0.6612, 0.9294], ["O", 0.9832, 0.7685, 0.7568], ["O", 0.671, 0.3466, 0.9629], ["O", 0.2423, 0.8119, 0.6613]]}, "structure_after_r2scan": {"lattice_angstrom": [[9.567, 5.524, 0.0], [-9.567, 5.524, 0.0], [0.0, 0.0, 49.332]], "sites_fractional": [["Ga", 0.9936, 0.4988, 0.5666], ["Ga", 0.1635, 0.8346, 0.5668], ["Ga", 0.9979, 0.996, 0.5675], ["Ga", 0.1638, 0.3335, 0.5678], ["Ga", 0.3251, 0.663, 0.5676], ["Ga", 0.3282, 0.1669, 0.5716], ["Ga", 0.4991, 0.5039, 0.5714], ["Ga", 0.6635, 0.8332, 0.5694], ["Ga", 0.4942, 0.9983, 0.5712], ["Ga", 0.665, 0.3307, 0.5683], ["Ga", 0.8306, 0.6671, 0.5682], ["Ga", 0.8298, 0.1669, 0.5664], ["N", 0.1601, 0.665, 0.5549], ["N", 0.3315, 0.0035, 0.5564], ["N", 0.1635, 0.1667, 0.5563], ["N", 0.332, 0.4999, 0.5558], ["N", 0.4934, 0.831, 0.5568], ["N", 0.4976, 0.334, 0.558], ["N", 0.6645, 0.6677, 0.556], ["N", 0.8318, 0.0002, 0.5558], ["N", 0.6595, 0.1615, 0.5554], ["N", 0.8292, 0.4992, 0.5553], ["N", 0.9968, 0.8321, 0.5538], ["N", 0.9976, 0.3347, 0.5546], ["Ga", 0.1659, 0.6666, 0.5155], ["Ga", 0.3341, 0.0016, 0.5168], ["Ga", 0.1668, 0.1666, 0.5165], ["Ga", 0.3342, 0.5003, 0.5163], ["Ga", 0.4995, 0.8338, 0.5168], ["Ga", 0.4992, 0.3336, 0.5174], ["Ga", 0.6662, 0.6667, 0.5166], ["Ga", 0.8331, 0.9995, 0.5161], ["Ga", 0.6647, 0.1654, 0.5161], ["Ga", 0.8327, 0.5002, 0.5158], ["Ga", 0.9994, 0.833, 0.5153], ["Ga", 0.0001, 0.3336, 0.5155], ["N", 0.0, 0.5, 0.5031], ["N", 0.1667, 0.8333, 0.5031], ["N", 0.0, 0.0, 0.5031], ["N", 0.1667, 0.3333, 0.5031], ["N", 0.3333, 0.6667, 0.5031], ["N", 0.3333, 0.1667, 0.5031], ["N", 0.5, 0.5, 0.5031], ["N", 0.6667, 0.8333, 0.5031], ["N", 0.5, 0.0, 0.5031], ["N", 0.6667, 0.3333, 0.5031], ["N", 0.8333, 0.6667, 0.5031], ["N", 0.8333, 0.1667, 0.5031], ["Ga", 0.0, 0.5, 0.4635], ["Ga", 0.1667, 0.8333, 0.4635], ["Ga", 0.0, 0.0, 0.4635], ["Ga", 0.1667, 0.3333, 0.4635], ["Ga", 0.3333, 0.6667, 0.4635], ["Ga", 0.3333, 0.1667, 0.4635], ["Ga", 0.5, 0.5, 0.4635], ["Ga", 0.6667, 0.8333, 0.4635], ["Ga", 0.5, 0.0, 0.4635], ["Ga", 0.6667, 0.3333, 0.4635], ["Ga", 0.8333, 0.6667, 0.4635], ["Ga", 0.8333, 0.1667, 0.4635], ["N", 0.1667, 0.6667, 0.4505], ["N", 0.3333, 1.0, 0.4505], ["N", 0.1667, 0.1667, 0.4505], ["N", 0.3333, 0.5, 0.4505], ["N", 0.5, 0.8333, 0.4505], ["N", 0.5, 0.3333, 0.4505], ["N", 0.6667, 0.6667, 0.4505], ["N", 0.8333, 1.0, 0.4505], ["N", 0.6667, 0.1667, 0.4505], ["N", 0.8333, 0.5, 0.4505], ["N", 0.0, 0.8333, 0.4505], ["N", 1.0, 0.3333, 0.4505], ["Ga", 0.1667, 0.6667, 0.4108], ["Ga", 0.3333, 1.0, 0.4108], ["Ga", 0.1667, 0.1667, 0.4108], ["Ga", 0.3333, 0.5, 0.4108], ["Ga", 0.5, 0.8333, 0.4108], ["Ga", 0.5, 0.3333, 0.4108], ["Ga", 0.6667, 0.6667, 0.4108], ["Ga", 0.8333, 1.0, 0.4108], ["Ga", 0.6667, 0.1667, 0.4108], ["Ga", 0.8333, 0.5, 0.4108], ["Ga", 0.0, 0.8333, 0.4108], ["Ga", 1.0, 0.3333, 0.4108], ["N", 0.0, 0.5, 0.3978], ["N", 0.1667, 0.8333, 0.3978], ["N", 0.0, 0.0, 0.3978], ["N", 0.1667, 0.3333, 0.3978], ["N", 0.3333, 0.6667, 0.3978], ["N", 0.3333, 0.1667, 0.3978], ["N", 0.5, 0.5, 0.3978], ["N", 0.6667, 0.8333, 0.3978], ["N", 0.5, 0.0, 0.3978], ["N", 0.6667, 0.3333, 0.3978], ["N", 0.8333, 0.6667, 0.3978], ["N", 0.8333, 0.1667, 0.3978], ["Ga", 0.0, 0.5, 0.3582], ["Ga", 0.1667, 0.8333, 0.3582], ["Ga", 0.0, 0.0, 0.3582], ["Ga", 0.1667, 0.3333, 0.3582], ["Ga", 0.3333, 0.6667, 0.3582], ["Ga", 0.3333, 0.1667, 0.3582], ["Ga", 0.5, 0.5, 0.3582], ["Ga", 0.6667, 0.8333, 0.3582], ["Ga", 0.5, 0.0, 0.3582], ["Ga", 0.6667, 0.3333, 0.3582], ["Ga", 0.8333, 0.6667, 0.3582], ["Ga", 0.8333, 0.1667, 0.3582], ["N", 0.1667, 0.6667, 0.3452], ["N", 0.3333, 1.0, 0.3452], ["N", 0.1667, 0.1667, 0.3452], ["N", 0.3333, 0.5, 0.3452], ["N", 0.5, 0.8333, 0.3452], ["N", 0.5, 0.3333, 0.3452], ["N", 0.6667, 0.6667, 0.3452], ["N", 0.8333, 1.0, 0.3452], ["N", 0.6667, 0.1667, 0.3452], ["N", 0.8333, 0.5, 0.3452], ["N", 0.0, 0.8333, 0.3452], ["N", 1.0, 0.3333, 0.3452], ["H", 0.3333, 1.0, 0.3245], ["H", 0.1667, 0.1667, 0.3245], ["H", 0.3333, 0.5, 0.3245], ["H", 0.5, 0.8333, 0.3245], ["H", 0.6667, 0.6667, 0.3245], ["H", 0.6667, 0.1667, 0.3245], ["H", 0.8333, 0.5, 0.3245], ["H", 0.0, 0.8333, 0.3245], ["H", 1.0, 0.3333, 0.3245], ["Ga", 0.0059, 0.5006, 0.0003], ["Ga", 0.1708, 0.8349, 0.0023], ["Ga", 0.0044, 0.9985, 0.9996], ["Ga", 0.1698, 0.3326, 0.0003], ["Ga", 0.3385, 0.6714, 0.9967], ["Ga", 0.3376, 0.1647, 0.9993], ["Ga", 0.4951, 0.4919, 0.9983], ["Ga", 0.6747, 0.8387, 0.0016], ["Ga", 0.5022, 0.0001, 0.0027], ["Ga", 0.6658, 0.3305, 0.9992], ["Ga", 0.8388, 0.6696, 0.001], ["Ga", 0.8356, 0.1659, 0.0007], ["N", 0.1732, 0.6674, 0.0125], ["N", 0.3359, 0.0002, 0.0148], ["N", 0.1715, 0.1669, 0.0122], ["N", 0.3349, 0.5046, 0.0117], ["N", 0.502, 0.8312, 0.0126], ["N", 0.5012, 0.3317, 0.013], ["N", 0.6656, 0.6629, 0.0112], ["N", 0.8433, 0.0045, 0.0145], ["N", 0.6686, 0.1669, 0.0137], ["N", 0.8365, 0.4998, 0.0123], ["N", 0.0037, 0.8329, 0.0143], ["N", 0.005, 0.3345, 0.0131], ["Ga", 0.1682, 0.6665, 0.0523], ["Ga", 0.3336, 0.0008, 0.0534], ["Ga", 0.1674, 0.1664, 0.0521], ["Ga", 0.3336, 0.5014, 0.0518], ["Ga", 0.4992, 0.832, 0.0525], ["Ga", 0.5, 0.3328, 0.0522], ["Ga", 0.6658, 0.6653, 0.052], ["Ga", 0.8356, 0.0015, 0.0531], ["Ga", 0.6672, 0.1674, 0.0528], ["Ga", 0.8335, 0.4995, 0.0522], ["Ga", 0.0005, 0.8338, 0.0532], ["Ga", 0.0007, 0.3334, 0.0525], ["N", 0.0, 0.5, 0.0656], ["N", 0.1667, 0.8333, 0.0656], ["N", 0.0, 0.0, 0.0656], ["N", 0.1667, 0.3333, 0.0656], ["N", 0.3333, 0.6667, 0.0656], ["N", 0.3333, 0.1667, 0.0656], ["N", 0.5, 0.5, 0.0656], ["N", 0.6667, 0.8333, 0.0656], ["N", 0.5, 0.0, 0.0656], ["N", 0.6667, 0.3333, 0.0656], ["N", 0.8333, 0.6667, 0.0656], ["N", 0.8333, 0.1667, 0.0656], ["Ga", 0.0, 0.5, 0.1053], ["Ga", 0.1667, 0.8333, 0.1053], ["Ga", 0.0, 0.0, 0.1053], ["Ga", 0.1667, 0.3333, 0.1053], ["Ga", 0.3333, 0.6667, 0.1053], ["Ga", 0.3333, 0.1667, 0.1053], ["Ga", 0.5, 0.5, 0.1053], ["Ga", 0.6667, 0.8333, 0.1053], ["Ga", 0.5, 0.0, 0.1053], ["Ga", 0.6667, 0.3333, 0.1053], ["Ga", 0.8333, 0.6667, 0.1053], ["Ga", 0.8333, 0.1667, 0.1053], ["N", 0.1667, 0.6667, 0.1183], ["N", 0.3333, 1.0, 0.1183], ["N", 0.1667, 0.1667, 0.1183], ["N", 0.3333, 0.5, 0.1183], ["N", 0.5, 0.8333, 0.1183], ["N", 0.5, 0.3333, 0.1183], ["N", 0.6667, 0.6667, 0.1183], ["N", 0.8333, 1.0, 0.1183], ["N", 0.6667, 0.1667, 0.1183], ["N", 0.8333, 0.5, 0.1183], ["N", 0.0, 0.8333, 0.1183], ["N", 1.0, 0.3333, 0.1183], ["Ga", 0.1667, 0.6667, 0.1579], ["Ga", 0.3333, 1.0, 0.1579], ["Ga", 0.1667, 0.1667, 0.1579], ["Ga", 0.3333, 0.5, 0.1579], ["Ga", 0.5, 0.8333, 0.1579], ["Ga", 0.5, 0.3333, 0.1579], ["Ga", 0.6667, 0.6667, 0.1579], ["Ga", 0.8333, 1.0, 0.1579], ["Ga", 0.6667, 0.1667, 0.1579], ["Ga", 0.8333, 0.5, 0.1579], ["Ga", 0.0, 0.8333, 0.1579], ["Ga", 1.0, 0.3333, 0.1579], ["N", 0.0, 0.5, 0.1709], ["N", 0.1667, 0.8333, 0.1709], ["N", 0.0, 0.0, 0.1709], ["N", 0.1667, 0.3333, 0.1709], ["N", 0.3333, 0.6667, 0.1709], ["N", 0.3333, 0.1667, 0.1709], ["N", 0.5, 0.5, 0.1709], ["N", 0.6667, 0.8333, 0.1709], ["N", 0.5, 0.0, 0.1709], ["N", 0.6667, 0.3333, 0.1709], ["N", 0.8333, 0.6667, 0.1709], ["N", 0.8333, 0.1667, 0.1709], ["Ga", 0.0, 0.5, 0.2106], ["Ga", 0.1667, 0.8333, 0.2106], ["Ga", 0.0, 0.0, 0.2106], ["Ga", 0.1667, 0.3333, 0.2106], ["Ga", 0.3333, 0.6667, 0.2106], ["Ga", 0.3333, 0.1667, 0.2106], ["Ga", 0.5, 0.5, 0.2106], ["Ga", 0.6667, 0.8333, 0.2106], ["Ga", 0.5, 0.0, 0.2106], ["Ga", 0.6667, 0.3333, 0.2106], ["Ga", 0.8333, 0.6667, 0.2106], ["Ga", 0.8333, 0.1667, 0.2106], ["N", 0.1667, 0.6667, 0.2236], ["N", 0.3333, 1.0, 0.2236], ["N", 0.1667, 0.1667, 0.2236], ["N", 0.3333, 0.5, 0.2236], ["N", 0.5, 0.8333, 0.2236], ["N", 0.5, 0.3333, 0.2236], ["N", 0.6667, 0.6667, 0.2236], ["N", 0.8333, 1.0, 0.2236], ["N", 0.6667, 0.1667, 0.2236], ["N", 0.8333, 0.5, 0.2236], ["N", 0.0, 0.8333, 0.2236], ["N", 1.0, 0.3333, 0.2236], ["H", 0.3333, 1.0, 0.2442], ["H", 0.1667, 0.1667, 0.2442], ["H", 0.3333, 0.5, 0.2442], ["H", 0.5, 0.8333, 0.2442], ["H", 0.6667, 0.6667, 0.2442], ["H", 0.6667, 0.1667, 0.2442], ["H", 0.8333, 0.5, 0.2442], ["H", 0.0, 0.8333, 0.2442], ["H", 1.0, 0.3333, 0.2442], ["O", 0.8791, 0.6711, 0.8805], ["Si", 0.7474, 0.937, 0.7185], ["O", 0.0814, 0.9149, 0.8019], ["Si", 0.6486, 0.1161, 0.7467], ["O", 0.2998, 0.3129, 0.654], ["Si", 0.3055, 0.377, 0.9432], ["O", 0.9433, 0.1297, 0.6477], ["Zn", 0.2814, 0.3135, 0.6951], ["O", 0.1499, 0.116, 0.839], ["O", 0.0719, 0.2987, 0.8557], ["O", 0.4245, 0.7421, 0.6533], ["Si", 0.3722, 0.8808, 0.7483], ["Zn", 0.3164, 0.2307, 0.7511], ["O", 0.7059, 0.3288, 0.6046], ["Si", 0.1477, 0.4956, 0.6178], ["Zn", 0.1605, 0.9245, 0.8369], ["Si", 0.381, 0.295, 0.8936], ["O", 0.3799, 0.1528, 0.8852], ["O", 0.0212, 0.5128, 0.9622], ["Zn", 0.3214, 0.5561, 0.7439], ["O", 0.4904, 0.0338, 0.76], ["O", 0.8325, 0.0195, 0.8175], ["Zn", 0.8354, 0.0001, 0.6205], ["O", 0.861, 0.6805, 0.6047], ["Si", 0.2127, 0.3766, 0.7888], ["Zn", 0.898, 0.2299, 0.7877], ["O", 0.806, 0.0685, 0.6949], ["Zn", 0.0164, 0.0517, 0.8082], ["Si", 0.1088, 0.8879, 0.7705], ["O", 0.418, 0.7373, 0.8493], ["O", 0.7193, 0.9071, 0.9678], ["O", 0.2934, 0.8415, 0.821], ["Si", 0.7208, 0.735, 0.6815], ["O", 0.2316, 0.8435, 0.767], ["O", 0.9836, 0.9575, 0.6048], ["Zn", 0.614, 0.321, 0.9249], ["O", 0.3414, 0.1265, 0.963], ["O", 0.8378, 0.1835, 0.6039], ["O", 0.3182, 0.3401, 0.8692], ["O", 0.3161, 0.5017, 0.9237], ["Si", 0.9383, 0.4537, 0.8979], ["O", 0.4381, 0.9687, 0.8682], ["Zn", 0.3133, 0.5836, 0.675], ["O", 0.707, 0.9848, 0.9202], ["O", 0.1991, 0.5133, 0.7817], ["O", 0.3482, 0.208, 0.714], ["O", 0.1431, 0.8319, 0.6037], ["Zn", 0.912, 0.7464, 0.7226], ["Si", 0.5248, 0.752, 0.8735], ["Si", 0.9981, 0.8206, 0.6154], ["O", 0.0958, 0.8816, 0.6979], ["O", 0.8392, 0.889, 0.6679], ["Zn", 0.4472, 0.115, 0.7038], ["O", 0.8097, 0.4528, 0.9137], ["Si", 0.334, 0.1986, 0.6399], ["O", 0.985, 0.4617, 0.6081], ["Zn", 0.1587, 0.6807, 0.9416], ["O", 0.3404, 0.6924, 0.9561], ["Si", 0.3433, 0.9901, 0.9527], ["O", 0.5965, 0.1468, 0.9081], ["O", 0.5765, 0.9808, 0.8253], ["O", 0.5035, 0.2771, 0.6442], ["Zn", 0.5722, 0.4701, 0.6374], ["O", 0.5065, 0.5352, 0.6076], ["O", 0.8341, 0.1997, 0.9648], ["O", 0.2512, 0.0537, 0.6567], ["O", 0.7986, 0.1625, 0.8565], ["Zn", 0.7208, 0.1862, 0.684], ["O", 0.8839, 0.9307, 0.7263], ["O", 0.0703, 0.2241, 0.785], ["O", 0.875, 0.6891, 0.9633], ["O", 0.9465, 0.3191, 0.9099], ["Si", 0.722, 0.0085, 0.8393], ["O", 0.1704, 0.04, 0.7553], ["O", 0.0216, 0.9681, 0.9638], ["O", 0.2724, 0.3775, 0.8189], ["Si", 0.8306, 0.3135, 0.6187], ["O", 0.6189, 0.6369, 0.6574], ["Zn", 0.8464, 0.5074, 0.9512], ["O", 0.2867, 0.2604, 0.9213], ["Zn", 0.5569, 0.1374, 0.6349], ["O", 0.5738, 0.7041, 0.9371], ["Si", 0.7096, 0.8612, 0.9369], ["O", 0.0755, 0.1406, 0.6909], ["Si", 0.2014, 0.278, 0.8455], ["Si", 0.0333, 0.7466, 0.8917], ["Si", 0.9408, 0.3173, 0.8467], ["Si", 0.9515, 0.8344, 0.9444], ["O", 0.1574, 0.3648, 0.6046], ["Si", 0.4254, 0.8826, 0.8402], ["Zn", 0.2591, 0.7016, 0.7923], ["O", 0.9255, 0.4295, 0.8659], ["O", 0.2656, 0.643, 0.6047], ["Zn", 0.322, 0.8251, 0.627], ["O", 0.2109, 0.8464, 0.9652], ["O", 0.3, 0.1762, 0.6079], ["O", 0.5278, 0.063, 0.6711], ["O", 0.4701, 0.9898, 0.6082], ["O", 0.1483, 0.8525, 0.8716], ["O", 0.4887, 0.0016, 0.9649], ["O", 0.6392, 0.7924, 0.7021], ["Si", 0.9245, 0.0542, 0.6768], ["O", 0.6692, 0.8571, 0.6061], ["O", 0.5599, 0.6324, 0.8758], ["Zn", 0.418, 0.8672, 0.6807], ["O", 0.2963, 0.487, 0.7068], ["Zn", 0.6912, 0.5873, 0.8862], ["O", 0.6708, 0.9022, 0.8657], ["O", 0.3668, 0.9046, 0.716], ["O", 0.1629, 0.3249, 0.9619], ["O", 0.7662, 0.2254, 0.7655], ["O", 0.3253, 0.3919, 0.7648], ["Zn", 0.1231, 0.281, 0.6434], ["Zn", 0.6638, 0.0958, 0.9458], ["O", 0.1508, 0.4753, 0.6497], ["O", 0.7957, 0.2858, 0.6499], ["Zn", 0.7767, 0.1354, 0.8952], ["O", 0.6398, 0.1899, 0.7186], ["O", 0.439, 0.7558, 0.9017], ["O", 0.0718, 0.6169, 0.9037], ["O", 0.8333, 0.838, 0.9257], ["O", 0.9345, 0.3533, 0.8165], ["Zn", 0.0956, 0.0283, 0.7194], ["O", 0.3859, 0.7458, 0.7564], ["O", 0.7818, 0.6508, 0.6965], ["O", 0.6707, 0.9809, 0.7402], ["O", 0.0115, 0.8213, 0.6475], ["Zn", 0.5418, 0.7066, 0.6291], ["Si", 0.1472, 0.8908, 0.6674], ["Zn", 0.0011, 0.328, 0.9468], ["O", 0.5414, 0.4071, 0.9019], ["Si", 0.4372, 0.0516, 0.8945], ["O", 0.0495, 0.8137, 0.9227], ["O", 0.3438, 0.9607, 0.9206], ["O", 0.4359, 0.432, 0.9635], ["Si", 0.4175, 0.6662, 0.9292], ["O", 0.973, 0.7647, 0.7572], ["O", 0.6727, 0.3475, 0.9624], ["O", 0.2341, 0.8115, 0.6615]]}, "definitions": "The barrier for holes is the channel's valence edge less the insulator's, and that for electrons is the insulator's conduction edge less the channel's. By our own rule, the glass's valence edge passes over one filled level for every 20 anions, which in oxides usually puts it 0.2 to 0.7 eV under the highest, and with nitrogen can put it further. Its conduction edge passes over up to as many empty levels that are spread over fewer than ten atoms.", "run_times": ["r²SCAN and HSE06 on the channel's crystal (4 atoms): 11 s on 16 vCPUs (Intel Xeon).", "melt, quench and vibrations of the glass with PET-MAD, 6 runs (125 atoms): 3,108 to 3,259 s each on 4 vCPUs (AMD EPYC).", "r²SCAN relaxation of the glass in the DFT code, 6 runs (125 atoms): 172 to 608 s each on 16 vCPUs (AMD EPYC, Intel Xeon).", "levels of the glass in the DFT code, once with HSE06 and twice with dielectric-dependent PBE0, 6 runs (125 atoms): 510 to 662 s each on 16 vCPUs (AMD EPYC, Intel Xeon).", "melt and quench of the insulator on the channel with PET-MAD, 10 runs (307 atoms): 1,429 to 1,799 s each on 16 vCPUs (AMD EPYC).", "r²SCAN relaxation of the stack in the DFT code, 10 runs (397 atoms): 340 to 1,220 s each on 16 vCPUs (Intel Xeon)."]}